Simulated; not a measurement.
{"fragment": "TiBr4", "formula": "TiBr4", "covered_by": "Al*, 24 in the cell, or 17.5 a nm²", "face": "γ-TiAl(110)", "about": "Part of a network of reactions for the thermal atomic layer deposition of TiAl on itself. The slab was cut from the crystal at rev-vdW-DF2's lattice (a = 2.808, c = 4.064 Å), and is 8.4 Å thick, with its lowest 57% of atoms held and Al outermost. Its indices are those of the usual four-atom cell, whose a is √2 times that one. In rev-vdW-DF2 it had the lowest surface energy, by only 1 to 3%, of 8 endings of 5 low-index faces that aren't polar, each in its smallest cell, at chemical potentials midway between those of the film's equilibria with its two neighbouring solids. In rev-vdW-DF2's tests of this slab with Cl, CO and an adatom, a finer k-mesh than the energies' moved an energy of adsorption by up to 0.02 eV (1.3%), a wider cell (where the site was the same) by 0.02 eV (1.4%), and more held layers by 0.09 eV (6.0%), where the percentages are of those energies' mean size. The film is taken to be this form of the crystal, though it may grow in another, or be amorphous. The clean slab has no moment in rev-vdW-DF2, but r²SCAN+rVV10 has a magnetic state that is 5 meV an atom lower, which isn't used.", "method": "Plane-wave PAW DFT in our DFT code. rev-vdW-DF2 made the structures and vibrations, from starts that learned potentials proposed, and r²SCAN+rVV10, optB88-vdW and RPBE are single points on those structures. optB88-vdW is close kin to rev-vdW-DF2, so their agreement shows little. RPBE has no dispersion, so it binds large fragments too weakly, to the slab and to each other. A star marks what is adsorbed. Energies are electronic, with no zero-point energy unless they say so. PET-MAD ran with D3 dispersion. The slab is Al48Ti36, with its lowest 48 atoms held, in a cell of 1.37 nm² by 27.5 Å, with a dipole correction. Its k-mesh is 2×2 shifted for structures and 3×3 for energies, which are extrapolated from a Gaussian smearing of 0.2 eV. Each energy had a search for lower electronic states. rev-vdW-DF2's also tested for a magnet, and the other methods have spin only where it found one. In a bond or a structure the slab's atoms are marked (s) and the layer's (l), and z is from the slab's highest atom under the layer alone. Atoms count as bonded within 1.22 times the sum of their covalent radii plus 0.1 Å, and hollows of different stacking aren't told apart. Wavenumbers are with the slab held still, so by the reduced mass the stretch of a bond to one of its atoms is too low, by up to about half where that atom is much the lighter. The layer is held still too, so the stretch of a heavy atom's bond to one of its light atoms can be several times too low. The layer serves as the surface. Its atoms stay near their places in the lowest arrangement found in which all touch the slab, and none of the slab's moves by over about 1.8 Å. Each energy is taken against that layer alone. Whatever the equation names is added to the whole layer. Whether such a layer would form, or last at a process's temperature, isn't tested here.", "the_layer_alone_in_rev-vdW-DF2": {"copies_by_their_bonds": {"Al to 4 Al and 1 Ti": 12, "Al to 1 Al": 12}, "contacts_of_bonding_length_between_copies": {"Al–Al": 72}}, "known_errors": ["Against 9 binding energies of H, O and small molecules on Ru, Rh and Ir, derived from measurements, the mean absolute error was 0.33 eV (29% of the mean size) in rev-vdW-DF2, 0.49 (43%) in r²SCAN+rVV10, 0.33 (29%) in optB88-vdW and 0.29 (25%) in RPBE. In rev-vdW-DF2, all of them were too strong. RPBE's error is mostly that of NH₃ and two alkanes, which it binds too weakly or not at all. In rev-vdW-DF2, 7 differences between them of over 0.2 eV (0.61 on average) were 25% off, and 100% had the right sign. So rev-vdW-DF2 missed our pass mark (0.2 eV and 25%, with differences under 50% off and 85% right in sign). Trends between faces are barely tested. No measured case had a halogen, a precursor or a large ligand, or was on Mo or a compound.", "In all 26 whole reactions that were checked against tabulated enthalpies (of metal halides, carbonyls and RuO₄), all four methods put the way from the gaseous precursor to the film too far uphill, by a mean 1.6 to 1.9 eV a molecule (47% to 57% of the mean size). Their spread doesn't show this error, and how it's shared among the steps is unknown.", "That check is of clean faces. Among spectators only two values were checked, water's binding among O on Ru and CO's barrier to burning among O on Rh (with 0.44 of a layer, against the measured 0.5), and the mean absolute error was 0.18 eV (20% of the mean size) in rev-vdW-DF2, 0.33 (37%) in r²SCAN+rVV10, 0.18 (21%) in optB88-vdW and 0.27 (30%) in RPBE. These are too few for a pass.", "A lower arrangement may exist. A fragment that is no step's reactant has seldom had such a start.", "Of 161 random states and tops on covered faces, a search twice as long from another seed found one lower by over 0.1 eV for 29 (18%), by 1.12 eV at most, and only a higher one for 25. It found one for 1 of the 2 that had none.", "In 14 random cases with no spin in the narrower cells, VASP's r²SCAN+rVV10 gave the saddles' heights over their two ends within 0.008 eV of this program's on average (1.0% of their mean size), and 0.04 eV at worst."], "search": "The learned potential PET-MAD relaxed 112 starts, and then 96 changes to the lowest. The starts brought the free molecule down onto the layer, and as that could bond its centre to the surface, 72 more were docked. Another learned potential relaxed the lowest again, with more starts. DFT relaxed 3 of the proposed structures.", "reaction": "TiBr4(g) → TiBr4*", "its_energy_eV": {"covered": {"rev-vdW-DF2": -1.7, "r²SCAN+rVV10": -1.93, "optB88-vdW": -1.7, "RPBE": -0.38, "range": "1.55 eV, 109% of their mean size (0.23 eV without RPBE)", "signs": "agree"}, "clean": {"rev-vdW-DF2": -2.39, "r²SCAN+rVV10": -2.56, "optB88-vdW": -2.42, "RPBE": -1.18}}, "rise_from_the_clean_face_eV": {"rev-vdW-DF2": 0.69, "r²SCAN+rVV10": 0.62, "optB88-vdW": 0.72, "RPBE": 0.8, "range": "0.18 eV, 25% of their mean size (0.10 eV without RPBE)", "signs": "agree"}, "in_rev-vdW-DF2": {"bonded": "Ti to 5 Al; Br to 1 Al (×4)", "bonded_on_the_clean_face": "Ti to 4 Al and 1 Ti; Br to 1 Al (×4)", "bonds_to_the_slab_Å": {"Ti1–Al(l)": [2.8, 2.93, 2.93, 2.94, 2.95], "Br2–Al(l)": [2.47], "Br3–Al(l)": [2.47], "Br4–Al(l)": [2.47], "Br5–Al(l)": [2.47]}, "own_bonds_Å": {"Ti1–Br2": 2.65, "Ti1–Br3": 2.65, "Ti1–Br4": 2.65, "Ti1–Br5": 2.65}, "bader_charge_e": -1.67, "bader_charges_e": {"Ti1": 1.21, "Br2": -0.72, "Br3": -0.72, "Br4": -0.72, "Br5": -0.72}, "work_function_eV": {"the_layer_alone": 4.44, "with_it": 4.5}, "moment_of_the_cell_μB": 0.78, "structure_Å": "Ti1 0.00 0.00 4.33; Br2 1.80 -1.72 5.25; Br3 -1.80 1.72 5.24; Br4 1.74 1.77 5.24; Br5 -1.74 -1.77 5.24; Al(l) 2.03 -1.46 2.80; Al(l) -2.02 -1.50 2.80; Al(l) 2.03 1.50 2.80; Al(l) -2.02 1.47 2.80; Al(l) 0.01 0.00 1.53"}, "notes_on_the_results": {"doubts": ["TiBr4* has a moment, but r²SCAN+rVV10 would make the whole slab a magnet. So that method ran without spin, and its energy includes rev-vdW-DF2's change with spin, of -0.03 eV."]}, "run_times": ["a search for a fragment's layers with the learned potential PET-MAD (114 atoms): 3,559 s on 16 vCPUs (AMD EPYC).", "anneals by molecular dynamics, and relaxations with a learned potential, and not DFT (108 atoms): 106 s on one shared H100.", "relaxations with a learned potential, and not DFT, 2 runs (108 to 113 atoms): 1 to 21 s each on one shared H100.", "rev-vdW-DF2 relaxation of a slab in our DFT code, 5 runs (108 to 113 atoms): 40 to 422 s each on 16 vCPUs (AMD EPYC, Intel Xeon).", "rev-vdW-DF2 single point on a slab in our DFT code, with a search for lower electronic states, 4 runs (108 to 113 atoms): 50 to 735 s each on 16 vCPUs (AMD EPYC, Intel Xeon).", "a search for a fragment's poses with the learned potential PET-MAD (113 atoms): 1,289 s on 16 vCPUs (Intel Xeon).", "r²SCAN+rVV10 single point on a slab in our DFT code, with a search for lower electronic states, 2 runs (108 to 113 atoms): 217 to 549 s each on 16 vCPUs (AMD EPYC, Intel Xeon).", "optB88-vdW single point on a slab in our DFT code, with a search for lower electronic states (108 atoms): 52 s on 16 vCPUs (AMD EPYC).", "RPBE single point on a slab in our DFT code, with a search for lower electronic states (108 atoms): 77 s on 16 vCPUs (Intel Xeon).", "rev-vdW-DF2 single point on a slab in our DFT code, with a search for lower electronic states (113 atoms): 134 s on 32 vCPUs (AMD EPYC).", "rev-vdW-DF2 force constants of an adsorbate by finite differences in our DFT code (113 atoms): 1,002 s on 16 vCPUs (Intel Xeon).", "optB88-vdW single point on a slab in our DFT code, with a search for lower electronic states (113 atoms): 153 s on 32 vCPUs (AMD EPYC).", "RPBE single point on a slab in our DFT code, with a search for lower electronic states (113 atoms): 127 s on 32 vCPUs (AMD EPYC)."]}